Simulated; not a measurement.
{"formula": "Lu2ZrO5", "space_group": "Cmcm", "property": "point defect", "of": {"defect": "F on O's site", "site": ["O", "8f", 0, 0.0481, 0.6182]}, "method": {"name": "HSE06 supercell at one k-point, with the atoms held where r²SCAN left them after a search in PBEsol, and corrected for its size", "program": "VASP 6.6.1, with our DFT code for the band gap and the permittivities, and pydefect 0.10.1 for the correction"}, "notes": ["Only the nearest neighbours are listed, so longer bonds may be left out.", "The remaining notes are on the crystal's structure and ground state.", "The gap in r²SCAN is typically 20 to 30% too narrow, by our tests."], "caution": "Some of these results are doubtful; see the notes after them.", "values": {"host_band_gap_eV": 5.8, "stable_charges": null, "transition_levels": [{"charges": "+1/0", "above_valence_band_eV": null, "below_conduction_band_eV": null}, {"charges": "0/-1", "above_valence_band_eV": null, "below_conduction_band_eV": null}]}, "structure": {"cell": {"a": 4.059, "b": 10.937, "c": 10.772}, "sites": [["Lu", "8f", 0, 0.1397, 0.0641], ["Zr", "4c", 0, 0.8201, 0.25], ["O", "4c", 0, 0.2556, 0.25], ["O", "8f", 0, 0.0481, 0.6182], ["O", "8f", 0, 0.2948, 0.5828]], "relaxed_in": "r²SCAN", "starting_structure": "a calculated one, made by putting other elements into a structure from the Materials Project or the Crystallography Open Database and relaxing it with the learned potential PET-OMat"}, "ground_state": {"method": "r²SCAN", "program": "our DFT code", "energy_above_hull_meV_per_atom": 37, "magnetic_order": "none"}, "notes_on_the_results": {"notes": ["Charges from +1 to −1 were calculated, in a supercell of 80 atoms whose images lie 10.8 Å apart. There, at one mean-value k-point, away from Γ, VASP relaxed 14 defect structures with PBEsol, and then, with r²SCAN, the best at each charge that the defect held. A relaxation stops, often at its first step in the second functional, once it is predicted to gain under 4 meV more in the first or 8 meV in the second, and that gain is counted. One that runs out of steps may have up to 50 meV left. The size correction (after Kumagai and Oba) uses a static permittivity of 9.3 to 15.4 by axis. Of three sites it is on the one that is lowest at a charge of +1, by 0.35 and 0.50 eV in PBEsol. Its other charges were started only there, and on another site its levels may differ.", "VASP then ran HSE06 on four of the defect's structures and on the perfect cell, with the atoms held. Those are the states that were stable in r²SCAN or might become so, and the hybrid hasn't tested any other charge. The valence-band top is the perfect cell's highest level, moved by r²SCAN's step from its k-point to the true top, and the gap of 5.8 eV is HSE06's by our DFT code.", "As the Fermi level rises through the gap, the defect's charge seems to go from +1 to 0, then −1. (+1/0) isn't settled: at a charge of 0, the study in r²SCAN, with self-interaction taken out, traps its electron, and the hybrid binds it less than that study does, and by under 0.6 eV if at all, on a structure from that study. Whatever that state's energy, the charges +1 and −1 cross 5.33 eV above the valence-band top and 0.47 eV below the conduction-band bottom, so the donor level is at least that deep. (0/−1) isn't settled: at a charge of 0, the study in r²SCAN, with self-interaction taken out, traps its electron, and the hybrid binds it less than that study does, and by under 0.6 eV if at all, on a structure from that study. The charge of −1 may not be stable at all, since the state at a charge of 0 may lie lower.", "Counting from the valence-band top, the study from r²SCAN's energies, in the same gap, has (+1/0) at 4.80 eV; (0/−1) unsettled at 5.56 eV. That study's energy at a charge of 0 isn't plain r²SCAN's, whose self-interaction tends to spread a carrier. The trapped electron's energy is taken from its orbital, as calculated in the same structure without that carrier.", "At a charge of +1, it has 1 Zr at 2.21 Å, 2 Lu at 2.22 to 2.36 Å and 1 O at 2.65 Å, where O had 1 Zr at 2.02 Å, 2 Lu at 2.13 to 2.20 Å and 1 O at 2.73 Å. At a charge of −1, it has 2 Lu at 2.29 to 2.41 Å and 1 Zr at 2.29 Å, where O had 1 Zr at 2.02 Å and 2 Lu at 2.13 to 2.20 Å, and lies 1.1 Å off the site.", "With self-interaction taken out, the study in r²SCAN traps an electron 1.00 eV from the conduction-band bottom, at a charge of 0. Methods can differ by half an eV or more on such a carrier, even on one structure.", "These further numbers aren't settled. A state at a charge of 0 isn't counted, since a carrier is bound less than in r²SCAN with its self-interaction taken out. If it is counted, then by HSE06's own states, at +1, 0 and −1, (+1/0) lies 0.54 eV below the conduction-band bottom, and (0/−1) lies 0.40 eV below the conduction-band bottom.", "HSE06 often makes so wide a gap too narrow, by a few tenths of an eV or, in the widest, by over 2 eV, so levels may lie further from one edge or both than is given, and one just inside the true gap may be missed."], "on_the_method": {"known_error": "Twenty donors' levels were 0.13 eV from measured ones on average, but the eight deeper than 0.1 eV were 0.3 off and the worst 1.2."}}, "run_times": {"this_property": ["Our DFT code, r²SCAN single point (16 atoms, 48 k-points): 6 s on 4 vCPUs (AMD EPYC 9R45).", "Our DFT code, HSE06 single point with band energies (16 atoms, 24 k-points, bands at 3 k-points): 78 s on 16 vCPUs (AMD EPYC).", "Our DFT code, r²SCAN single point with band energies (16 atoms, 96 k-points, bands at 4 k-points): 17 s on 4 vCPUs (AMD EPYC).", "Our DFT code, r²SCAN DFPT Γ-point phonons, permittivity and Born charges with their ground state (16 atoms, 48 k-points, further k-points of its own for the field's response): 3.4 min on 4 vCPUs (Intel Xeon Platinum 8488C).", "pydefect, finite-size charge corrections, 21 runs: 2 to 4 s each on 4 vCPUs, summing to 50 s.", "Its runs, timed or not, include those on the perfect crystal, and the semilocal search for the defect's structures."]}}